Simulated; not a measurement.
{"step": "Al(acac)(CH3)* → Al(acac)* + CH3*", "abbreviations": {"acac": "acetylacetonate, C5H7O2"}, "face": "Ru(0001)", "about": "Part of a network of reactions for the thermal atomic layer deposition of Ru on itself. The slab was cut from the crystal at rev-vdW-DF2's lattice (a = 2.711, c = 4.276 Å), and is 6.4 Å thick, with its lowest 50% of atoms held. In rev-vdW-DF2's tests of this slab with Cl, CO and an adatom, a finer k-mesh than the energies' moved an energy of adsorption by up to 0.01 eV (0.5%), a wider cell (where the site was the same) by 0.01 eV (0.6%), and more held layers by 0.07 eV (3.3%), where the percentages are of those energies' mean size.", "method": "Plane-wave PAW DFT in our DFT code. rev-vdW-DF2 made the structures and vibrations, from starts that learned potentials proposed, and r²SCAN+rVV10, optB88-vdW and RPBE are single points on those structures. optB88-vdW is close kin to rev-vdW-DF2, so their agreement shows little, and RPBE has no dispersion, so it binds large fragments too weakly. A star marks what is adsorbed. Each fragment is alone in its cell on a clean face, where a film that grows is crowded and rough. Energies are electronic, with no zero-point energy unless they say so. The slab is Ru64, with its lowest 32 atoms held, in a cell of 1.02 nm² by 25 Å, with a dipole correction. Its k-mesh is 2×2 shifted for structures and 3×3 shifted for energies, which are extrapolated from a Gaussian smearing of 0.2 eV. Each energy had a search for lower electronic states. rev-vdW-DF2's also tested for a magnet, and the other methods have spin only where it found one. Wavenumbers are with the slab held still, so by the reduced mass the stretch of a bond to one of its atoms is too low, by up to about half where that atom is much the lighter. Reactants and products are each at their lowest found, and apart, from runs that aren't among those timed here. Atoms count as bonded within 1.22 times the sum of their covalent radii plus 0.1 Å, and hollows of different stacking aren't told apart.", "search": "The learned potential PET-MAD began 18 scans and 40 guesses with the bonds half made, and refined the lowest, which it also tried at 24 other places. Another learned potential climbed from 32 copies of the lowest tops. DFT tried 4 of the lowest paths, and a lower one may exist. Moves between sites and conformers are taken to be faster than the step. One calculator jumped between all these structures, which is the likely cause of any warning on its trajectory's energy.", "known_errors": ["Against 15 barriers of small molecules on Ru, Rh, Ir and NiAl, derived from measurements (three are those of functionals that match molecular beams, one of them RPBE), the mean absolute error was 0.41 eV (46% of the mean size) in rev-vdW-DF2, 0.50 (55%) in r²SCAN+rVV10, 0.35 (39%) in optB88-vdW and 0.16 (18%) in RPBE. On average rev-vdW-DF2 put the 7 from the gas 0.56 eV (77%) too low, the 5 splittings on the surface 0.29 eV (31%) too low and the 3 recombinations 0.28 eV (22%) too high. In rev-vdW-DF2, 29 differences between them of over 0.2 eV (0.87 on average) were 58% off, and 86% had the right sign. So rev-vdW-DF2 missed our pass mark (0.2 eV and 25%, with differences under 50% off and 85% right in sign). RPBE met it. Trends between faces are barely tested. No measured case had a halogen, a precursor or a large ligand, or was on Mo or a silicide.", "In all 26 whole reactions that were checked against tabulated enthalpies (of metal halides, carbonyls and RuO₄), all four methods put the way from the gaseous precursor to the film too far uphill, by a mean 1.6 to 1.9 eV a molecule (47% to 57% of the mean size). Their spread doesn't show this error, and how it's shared among the steps is unknown.", "A random 162 steps were searched again on PET-MAD alone, about three times as hard and from another seed. In rev-vdW-DF2 its top was over 0.1 eV lower (about 14% of a typical barrier) in 24, and that much higher in 11. Only 10 of the lower ones were converged saddles that lead to the products, and those were at most 0.5 eV lower.", "As a test of the program alone, VASP made r²SCAN+rVV10 single points on the same structures for 1099 steps of smaller fragments without spin. Its barriers differed from our DFT code's by a mean 0.004 eV (0.6% of their mean size), and by at most 0.03."], "outcome": "The top is a saddle that was converged on DFT's forces, with a negative curvature along its mode. DFT relaxations from its two sides gave the structures before and after it. Those could stop at 0.05 eV/Å, so either may be a shelf and no true minimum.", "top_above_the_reactants_eV": {"rev-vdW-DF2": 0.86, "r²SCAN+rVV10": 0.9, "optB88-vdW": 0.89, "RPBE": 0.87, "range": "0.04 eV, 5% of their mean size (0.04 eV without RPBE)"}, "reaction_energy_eV": {"rev-vdW-DF2": 0.16, "r²SCAN+rVV10": 0.14, "optB88-vdW": 0.33, "RPBE": 0.58, "range": "0.44 eV, 145% of their mean size (0.19 eV without RPBE)", "signs": "agree"}, "rates": {"about": "By transition-state theory, at kT/h over the highest in free energy of the top and the two sides, with no tunnelling, diffusion or count of equivalent paths. Where two fragments meet, a constant is per site, and is to be multiplied by both coverages. The adsorbate's atoms vibrate harmonically on a rigid slab, with imaginary modes and those under 50 cm⁻¹ raised to that, which understates the entropy of what is loosely bound.", "°C": [200, 300, 400], "forward": {"rev-vdW-DF2_zero_point_change_to_the_top_eV": -0.03, "rev-vdW-DF2_prefactor_over_the_top_at_300_°C_per_s": "3.3e+12", "log10_rate_constant_per_s": {"rev-vdW-DF2": [3.6, 5.2, 6.3], "r²SCAN+rVV10": [3.2, 4.9, 6.0], "optB88-vdW": [3.4, 5.0, 6.1], "RPBE": [3.6, 5.2, 6.3], "range": [0.4, 0.3, 0.3], "range_without_RPBE": [0.4, 0.3, 0.3]}}, "backward": {"rev-vdW-DF2_zero_point_change_to_the_top_eV": 0.02, "rev-vdW-DF2_prefactor_over_the_top_at_300_°C_per_s": "4.3e+13", "log10_rate_constant_per_s": {"rev-vdW-DF2": [5.9, 7.3, 8.2], "r²SCAN+rVV10": [5.2, 6.7, 7.7], "optB88-vdW": [7.4, 8.5, 9.3], "RPBE": [10.3, 10.9, 11.3], "range": [5.1, 4.2, 3.6], "range_without_RPBE": [2.2, 1.8, 1.6]}}}, "in_rev-vdW-DF2": {"apart": {"Al(acac)(CH3)*": "Al to 3 Ru; C to 1 Ru (×3); O to 1 Ru (×2)", "Al(acac)*": "Al to 3 Ru; C to 1 Ru (×3); O to 1 Ru (×2)", "CH3*": "C to 3 Ru"}, "along_the_path": {"before": {"eV_against_the_top_on_the_structures_mesh": -0.59, "parting_Al1–C2_Å": 1.96, "bonded": "Al to 3 Ru; C to 1 Ru (×2); O to 1 Ru"}, "top": {"eV_against_the_top_on_the_structures_mesh": 0.0, "parting_Al1–C2_Å": 2.64, "bonded": "Al to 3 Ru; C to 1 Ru (×3); O to 1 Ru"}, "after": {"eV_against_the_top_on_the_structures_mesh": -0.46, "parting_Al1–C2_Å": 4.47, "bonded": "Al to 3 Ru; C to 3 Ru; C to 1 Ru (×2); O to 1 Ru"}}, "at_the_top": {"bonds_to_the_slab_Å": {"Al1–Ru(s)": [2.48, 2.56, 2.6], "C2–Ru(s)": [2.19], "C12–Ru(s)": [2.35], "C14–Ru(s)": [2.23], "O19–Ru(s)": [2.12]}, "own_bonds_Å": {"C6–C10": 1.5, "Al1–O11": 1.81, "C10–O11": 1.32, "C10–C12": 1.42, "C12–C14": 1.5, "C14–C15": 1.52, "Al1–O19": 1.85, "C14–O19": 1.45}, "bader_charge_e": 0.21, "bader_charges_e": {"Al1": 2.08, "C2": -0.35, "C6": 0.02, "C10": 0.65, "O11": -1.31, "C12": -0.14, "C14": 0.31, "C15": 0.03, "O19": -1.2}, "work_function_eV": {"clean": 5.3, "with_it": 4.24}, "d_band_centre_of_the_bonded_atoms_when_clean_eV": -1.46, "largest_move_of_a_slab_atom_Å": 0.16, "wavenumbers_cm-1": "187i 63 81 98 114 127 144 175 185 213 232 255 261 275 330 353 393 411 423 474 517 576 627 634 667 687 768 807 885 932 986 997 1002 1038 1142 1178 1213 1322 1329 1338 1349 1381 1388 1399 1411 1417 1439 2553 2845 2889 2924 2963 2977 2981 3005 3017 3032", "structure_Å": "Al1 0.00 0.00 1.95; C2 -2.50 -0.81 2.18; H3 -2.27 -1.71 2.77; H4 -2.36 0.09 2.81; H5 -3.63 -0.82 2.09; C6 3.60 0.41 3.48; H7 3.54 0.32 4.58; H8 4.40 1.11 3.21; H9 3.84 -0.60 3.09; C10 2.27 0.84 2.96; O11 1.28 0.00 3.22; C12 2.11 2.09 2.30; H13 2.96 2.77 2.46; C14 0.80 2.78 2.10; C15 0.47 3.82 3.15; H16 0.39 3.33 4.14; H17 -0.49 4.32 2.93; H18 1.25 4.59 3.20; O19 -0.28 1.82 2.03; Ru(s) -1.65 -0.90 0.16; Ru(s) 1.15 -0.96 -0.03; Ru(s) -0.31 1.53 -0.08; Ru(s) 2.48 1.44 0.07; Ru(s) 1.06 3.76 0.11"}}, "run_times": ["a search for a fragment's poses with the learned potential PET-MAD (83 atoms): 497 s on 16 vCPUs (AMD EPYC).", "a search for a step's saddles with the learned potential PET-MAD (83 atoms): 846 s on 16 vCPUs (AMD EPYC).", "rev-vdW-DF2 search for a saddle and its ends in our DFT code, with the learned potential PET-MAD choosing the steps, 2 runs (83 atoms): 1,232 to 1,307 s each on 16 vCPUs (AMD EPYC, Intel Xeon).", "rev-vdW-DF2 relaxation of a slab in our DFT code (64 atoms): 29 s on 16 vCPUs (AMD EPYC).", "rev-vdW-DF2 single point on a slab in our DFT code, with a search for lower electronic states, 3 runs (64 to 83 atoms): 18 to 484 s each on 16 vCPUs (AMD EPYC).", "r²SCAN+rVV10 single point on a slab in our DFT code, with a search for lower electronic states, 2 runs (64 to 83 atoms): 115 to 171 s each on 16 vCPUs (AMD EPYC).", "optB88-vdW single point on a slab in our DFT code, with a search for lower electronic states, 2 runs (64 to 83 atoms): 35 to 44 s each on 16 vCPUs (AMD EPYC).", "RPBE single point on a slab in our DFT code, with a search for lower electronic states, 2 runs (64 to 83 atoms): 31 to 50 s each on 16 vCPUs (AMD EPYC).", "searches for saddles and their ends with a learned potential, and not DFT (83 atoms): 25 s on one shared H100.", "rev-vdW-DF2 force constants of an adsorbate by finite differences in our DFT code, 4 runs (83 atoms): 470 to 1,877 s each on 16 vCPUs (AMD EPYC, Intel Xeon)."]}